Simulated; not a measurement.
{"formula": "Ir2Se3", "space_group": "R-3c", "property": "band gap", "method": {"name": "HSE06, without phonons or spin–orbit coupling, but for the values that name the coupling", "program": "dft", "known_error": "In our tests on nine compounds of Pd, Pt or Ir without moments, none an oxide, fluoride or chloride, HSE06 missed the measured gap by 0.3 eV on average, either way."}, "notes": ["In our tests on eight semiconductors of Ru or Ir, HSE06's gaps were 0.3 eV wider than measured on average, and r²SCAN's were the nearer in six.", "HSE06's band edges were sought on its k-mesh, at points where the ground state's bands lie at or near their edges, and where its own levels pointed to a narrower gap. So a place that symmetry doesn't fix is usually taken from those bands, and is only rough.", "The change that spin–orbit coupling makes to the gap is from HSE06 made self-consistent with it.", "Coordinates of k are in the reciprocal axes of the conventional cell."], "structure": {"cell": {"a": 6.32, "c": 16.554}, "sites": [["Ir", "12c", 0, 0, 0.1485], ["Se", "18e", 0.2967, 0, 0.25]], "relaxed_in": "r²SCAN", "starting_structure": "a calculated one from the Alexandria database"}, "values": {"band_gap_eV": 1.15, "gap_type": "indirect", "valence_top_at": "Γ", "conduction_bottom_at": "zone-boundary point k = (0, 0.5, 1)", "least_direct_gap_eV": 1.52, "least_direct_gap_at": "near k = (0, 0.33, 0.87)", "band_gap_with_spin_orbit_eV": 1.07, "least_direct_gap_with_spin_orbit_eV": 1.32}, "ground_state": {"method": "r²SCAN", "program": "dft", "energy_above_hull_meV_per_atom": 47, "band_gap_eV": 0.63, "band_gap_with_spin_orbit_eV": 0.54, "magnetic_order": "none"}, "run_times": {"this_property": ["HSE06 single point with band energies, 2 runs (10 atoms, bands at 2 k-points): 13 s (25 k-points) and 38 s (108 k-points) on 16 vCPUs (AMD EPYC).", "HSE06+SOC single point with band energies (10 atoms, 25 k-points, bands at 2 k-points): 2.1 min on 16 vCPUs (AMD EPYC).", "Together these used 47 vCPU-minutes."]}}